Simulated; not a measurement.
{"formula": "ZrMoO5", "space_group": "C2/c", "property": "effective masses", "method": {"name": "r²SCAN without spin–orbit coupling or phonons, as the bare bands' conductivity masses, averaged over each edge's carriers at 300 K", "program": "The DFT code and BoltzTraP2 26.3.1", "known_error": "In our tests against HSE06 with spin–orbit coupling, r²SCAN's mean masses were 8% off for the electrons of 12 semiconductors and 13% off for the holes of nine, which were mostly too light."}, "notes": ["A carrier's mass is the harmonic mean over directions.", "The distance to the next band is the least at one k-point, among the states within 0.1 eV of the edge.", "Values are capped at 50 mₑ. A heavier mass is only rough, and the interpolation's noise can make it far too light.", "Coordinates of k are in the reciprocal axes of the conventional cell.", "The remaining notes are on the crystal's structure and ground state.", "The gap in r²SCAN is typically 20 to 30% too narrow, by our tests."], "values": {"electron_mass_mₑ": 1.3, "electron_masses_by_direction_mₑ": {"at 4° from the normal to the bc plane": 0.69, "along b": 1.7, "at 4° from c": 2.7}, "electron_density_of_states_mass_mₑ": 1.4, "effective_density_of_conduction_states_at_300_K_per_cm3": 4.1e+19, "conduction_bottom_at": "Γ", "distance_to_the_next_conduction_band_eV": 0.35, "hole_mass_mₑ": 0.67, "hole_masses_by_direction_mₑ": {"along c": 0.23, "normal to the bc plane": "over 50", "along b": "over 50"}, "hole_density_of_states_mass_mₑ": 5.5, "effective_density_of_valence_states_at_300_K_per_cm3": 3.3e+20, "valence_top_at": "zone-boundary point k = (0, 1, 0)", "distance_to_the_next_valence_band_eV": 0.42}, "structure": {"cell": {"a": 8.261, "b": 8.178, "c": 7.812, "beta": 119.01}, "sites": [["Zr", "4a", 0, 0, 0], ["Mo", "4e", 0, 0.385, 0.25], ["O", "4e", 0, 0.9515, 0.25], ["O", "8f", -0.0128, 0.2568, 0.062], ["O", "8f", 0.2016, 0.5059, 0.3435]], "relaxed_in": "r²SCAN", "starting_structure": "a calculated one from the Alexandria database"}, "ground_state": {"method": "r²SCAN", "program": "dft", "energy_above_hull_meV_per_atom": 88, "magnetic_order": "none"}, "notes_on_the_results": {"notes": ["Holes, whose edge lies at the zone-boundary point k = (0, 1, 0): 0.23 mₑ along c, 88 normal to the bc plane and 160 along b, with a harmonic mean of 0.67. Their density-of-states mass, with all bands and valleys, is 5.53 mₑ. At the edge's own wavevector, the next band lies 0.52 eV lower. Among the states within 0.1 eV of the edge, that vertical distance falls to about 0.42 eV."]}, "run_times": {"this_property": ["r²SCAN single point with band energies, 5 runs (14 atoms, 45 k-points): from 6 s (bands at 70 k-points) to 16 s (bands at 320 k-points) on 16 vCPUs (AMD EPYC), summing to 60 s.", "BoltzTraP2, band interpolation and Boltzmann transport (14 atoms, 3 bands, 585 irreducible k-points): 6 s on 4 vCPUs (AMD EPYC).", "Together these used 16 vCPU-minutes."]}}